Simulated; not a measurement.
{"formula": "LaCuO3", "space_group": "Pm-3m", "property": "lattice thermal conductivity", "of": {"temperature_K": 300}, "method": {"name": "harmonic phonons by finite displacements in r²SCAN", "program": "Our DFT code for the forces and phonopy 4.13 for the interpolation, with our own scripts for the force constants and sums", "known_error": "In our tests of r²SCAN, 11 of 136 crystals with a measured structure had an imaginary mode, and in 7 crystals whose lowest mode was at 20i to 73i cm⁻¹, VASP's lay within 9 cm⁻¹ of it."}, "notes": ["The remaining notes are on the crystal's structure and ground state.", "A real form can lie above another if it is made at high pressure or temperature. DFT can also misrank two forms, as r²SCAN puts rutile above anatase, and hcp Co above bcc.", "r²SCAN can choose the wrong magnetic order, or give one to a crystal that really has none."], "caution": "Some of these results are doubtful; see the notes after them.", "values": {"conductivity_W_per_m_K": null}, "structure": {"cell": {"a": 3.841}, "sites": [["La", "1a", 0, 0, 0], ["Cu", "1b", 0.5, 0.5, 0.5], ["O", "3c", 0, 0.5, 0.5]], "relaxed_in": "r²SCAN", "starting_structure": "a measured one from the Crystallography Open Database"}, "ground_state": {"method": "r²SCAN", "program": "our DFT code", "energy_above_hull_meV_per_atom": 18, "magnetic_order": "antiferromagnetic"}, "notes_on_the_results": {"notes": ["No conductivity was calculated, since the Boltzmann equation needs every phonon to be real.", "With so small a gap the electrons are smeared by 0.15 eV, as a metal's are, which can put some of them across it.", "There are imaginary modes at 2 of the 5 wavevectors that were calculated. The lowest calculated mode is 163i cm⁻¹ at R. It has 100% of its kinetic energy on O. O moves furthest. So the crystal would distort at 0 K, unless zero-point motion prevents it. Heat can make such a structure stable, which harmonic phonons can't show.", "The remaining notes are on the crystal's structure and ground state.", "The crystal's relaxation began in space group P4/mmm with 5 atoms in the primitive cell, and ended within 0.03 Å of the higher symmetry of space group Pm-3m.", "The crystal lies 18 meV per atom above another structure of this formula, a measured one (COD 1551940) in space group R-3c.", "Without a U, the gap in r²SCAN of a compound with moments on an open d shell can be several times too narrow."]}, "run_times": {"this_property": ["Our DFT code, r²SCAN single point (10 atoms, 10×10×10 k-mesh, spin-polarised): 14 s on 4 vCPUs (AMD EPYC).", "Our DFT code, r²SCAN single point, 11 runs (spin-polarised): from 41 s (10 atoms, 10×10×10 k-mesh) to 1.8 min (20 atoms, 500 k-points) on 16 vCPUs (AMD EPYC), summing to 14 min.", "phonopy, phonon spectrum and thermal properties from given force constants (5 atoms): 2 s on 4 vCPUs (AMD EPYC).", "phonopy, phonon density of states from given force constants (5 atoms): 2 s on 4 vCPUs (AMD EPYC).", "Together these used 3.6 vCPU-hours."]}}